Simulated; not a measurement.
{"formula": "InI", "space_group": "Cmcm", "property": "relaxed structure and ground state", "method": {"name": "r²SCAN+D4", "program": "dft", "in_general": "The crystal is relaxed with density functional theory in a plane-wave PAW code, using r²SCAN+D4, with spin. That is r²SCAN, a meta-GGA functional, with the D4 correction for dispersion forces. DFT starts from a learned potential's guess (PET-MAD or PET-OMat) where that lies near the starting structure, and from the starting structure too where the guess goes far. A few collinear magnetic orders are tried wherever a moment survives, and the relaxation keeps the starting symmetry unless such an order lowers it. All this is at 0 K, for perfectly ordered crystals, without zero-point energy, spin–orbit coupling or a Hubbard U. D4 adds an attraction between pairs of atoms, whose strength goes by their elements, their numbers of neighbours and their estimated charges, and a term for triples. For many elements the pairs' strength can change abruptly with the number of neighbours, which put steps of up to 40 meV per atom in the energies of their measured crystals as we scaled the cells. Such steps turned up with Be, Na, Mg, K, Ca, Cr, Mn, Fe, Co, Ni, Rb, Sr, Tc, Ru, Pd, In, Sn, Cs, Ba, Eu, Re, Os, Tl and Pb, though seldom with some of them. Smaller ones, of up to about 7 meV per atom, also turned up with some of the other elements, most often Mo and W.", "caveats": ["Spin–orbit coupling, which is left out, may narrow this gap. In our tests on 207 iodides, pooled over methods from PBE and r²SCAN to hybrids and G₀W₀, it took 0.2 eV off the gap in the median, and up to 0.5."]}, "notes": ["The dispersion term of r²SCAN+D4 can change abruptly with an atom's number of neighbours. As we scaled measured crystals' cells, this put steps of up to 8 meV per atom in the energies of some with In. We didn't check this crystal or its elements' references for such a step. One could make its cell and energy wrong."], "structure": {"cell": {"a": 4.855, "b": 12.743, "c": 4.756}, "sites": [["In", "4c", 0, 0.1011, 0.25], ["I", "4c", 0, 0.3532, 0.25]], "relaxed_in": "r²SCAN+D4", "starting_structure": "a measured one from the Crystallography Open Database", "before_relaxation": {"space_group": "Cmcm", "cell": {"a": 4.763, "b": 12.781, "c": 4.909}, "sites": [["In", "4c", 0, 0.1014, 0.25], ["I", "4c", 0, 0.3557, 0.25]]}}, "values": {"volume_Å3_per_atom": 36.78, "density_g_per_cm3": 5.46, "formation_energy_eV_per_atom": -0.535, "band_gap_eV": 1.38, "least_direct_gap_eV": 1.52, "magnetic_order": "none"}, "measured": ["Measured at an unlisted temperature: a = 4.763 Å, b = 12.781 Å and c = 4.909 Å (Meyer and Staffel, Zeitschrift für anorganische und allgemeine Chemie 574, 114, 1989; COD 1541230). The relaxed volume is 1.5% smaller. In the measured cell, the relaxed fractional coordinates put every atom within 0.04 Å of its measured place."], "notes_on_the_results": {"notes": ["Relaxed InI: space group Cmcm, 4 atoms in the primitive cell, 36.78 Å³ per atom, 5.46 g/cm³", "Neighbours: In has 5 I (1 at 3.21 and 4 at 3.45 Å) and 2 In at 3.51 Å [2 more I at 3.98 Å]. I has 5 In (1 at 3.21 and 4 at 3.45 Å).", "Formation energy: −0.535 eV per atom, from fcc In (space group Fm-3m, not its usual form) and solid I₂ (space group Cmce).", "Magnetism: no moments survive from a start with parallel spins.", "Band gap (r²SCAN+D4): 1.38 eV, indirect, from a point near k = (0.42, 1, 0) to a point near k = (0, 1, 0.32). The least direct gap is 1.52 eV, at a point near k = (0, 1, 0.32). Spin–orbit coupling, which is left out, may narrow this gap. In our tests on 207 iodides, pooled over methods from PBE and r²SCAN to hybrids and G₀W₀, it took 0.2 eV off the gap in the median, and up to 0.5. Here k is in the reciprocal axes of the conventional cell."]}, "run_times": {"this_calculation": ["r²SCAN+D4 single point (4 atoms, 75 k-points, spin-polarised): 32 s on 4 vCPUs (Intel Xeon).", "r²SCAN+D4 relaxation, 2 runs (4 atoms): 39 s (256 k-points, 5 steps) and 43 s (75 k-points, 7 steps) on 4 vCPUs (Intel Xeon).", "r²SCAN+D4 single point with band energies, 3 runs (4 atoms, 75 k-points): from 4 s (bands at 8 k-points) to 10 s (bands at 28 k-points) on 4 vCPUs (Intel Xeon), summing to 24 s.", "Together these used 9.2 vCPU-minutes."]}}